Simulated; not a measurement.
{"formula": "La4Te3S4", "space_group": "C2/m", "property": "spin–orbit splittings at the band edges", "method": {"name": "r²SCAN with spin–orbit coupling", "program": "dft", "known_error": "In our tests on 11 semiconductors with no atom heavier than tellurium, r²SCAN's split-off energies were typically 5% under the measured ones (in Carrier and Wei, arXiv:cond-mat/0403409), while its gaps are usually too narrow, and its spin splittings have had only one test against measurement (Sakano et al., arXiv:1205.3005)."}, "notes": ["The bands, and so the gap, were made self-consistent with spin–orbit coupling, with no atom moved.", "The crystal has an inversion, which with time reversal keeps every level twofold, so no band's spins are split.", "Coordinates of k are in the reciprocal axes of the conventional cell.", "The remaining notes are on the crystal's structure and ground state.", "The gap in r²SCAN+rVV10 is typically 20 to 30% too narrow, by our tests."], "structure": {"cell": {"a": 7.026, "b": 14.578, "c": 7.009, "beta": 100.59}, "sites": [["La", "8j", 0.2425, 0.3416, 0.7464], ["Te", "2a", 0, 0, 0], ["Te", "4i", 0.3696, 0, 0.6298], ["S", "4g", 0, 0.2759, 0], ["S", "4h", 0, 0.2184, 0.5]], "relaxed_in": "r²SCAN+rVV10", "starting_structure": "a guess, made by putting other elements into another crystal's structure, and relaxing or resizing it with learned potentials"}, "values": {"r²SCAN_gap_without_the_coupling_eV": 2.0, "r²SCAN_gap_with_the_coupling_eV": 1.93, "valence_top_at": "zone-boundary point k = (0.5, 0.5, 0)", "conduction_bottom_at": "near k = (0.25, 1, −0.25)", "valence_spin_splitting_meV": 0, "valence_spin_splitting_coefficient_α_eV_Å": 0, "conduction_spin_splitting_meV": 0, "conduction_spin_splitting_coefficient_α_eV_Å": 0}, "ground_state": {"method": "r²SCAN+rVV10", "program": "dft", "energy_above_hull_meV_per_atom": 28, "magnetic_order": "none"}, "notes_on_the_results": {"notes": ["Without the coupling, neither edge is a threefold level that lies clear of the other bands, so no split-off energy is given."]}, "run_times": {"this_property": ["r²SCAN single point, 2 runs (11 atoms): 11 s (32 k-points) and 29 s (135 k-points) on 4 vCPUs (AMD EPYC).", "r²SCAN single point with band energies, 2 runs (11 atoms, 32 k-points): 10 s (bands at 53 k-points) and 13 s (bands at 73 k-points) on 16 vCPUs (AMD EPYC).", "r²SCAN single point with band energies (11 atoms, 32 k-points, bands at 15 k-points): 15 s on 4 vCPUs (AMD EPYC).", "r²SCAN+SOC single point with band energies (11 atoms, 32 k-points, with a search for the band edges over many further k-points): 33 s on 16 vCPUs (AMD EPYC).", "Together these used 19 vCPU-minutes."]}}